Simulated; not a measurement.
{"formula": "Nb2Mn21C6", "space_group": "Fm-3m", "property": "orbital make-up of the electronic states", "method": {"name": "r²SCAN, with Löwdin's projections of the states", "program": "our DFT code", "known_error": "In our tests on 61 crystals, our DFT code and VASP agreed within 0.05 eV on a centre and 1 point on a share nine times in ten, but another choice of orbitals often changes a share by 10 to 60% of itself, and typically moves a centre by 0.1 eV, or by 0.3 for an early metal's d and 0.7 for a metal's p."}, "notes": ["Our DFT code projects the states on free atoms' orbitals, made orthogonal by Löwdin's method, and our own script averages over energy, so counts and shares are approximate.", "A shell's centre is the mean energy of the middle 80% of its filled states, over all its element's atoms, and its marks are the means around their 10% and 90% points. Its count includes its share of the bonds, so a formally empty shell has one too.", "Energies are from the Fermi level, and states are counted down to −12 eV, or −17 for Nb 4d and C 2p. A shell may have gaps between its marks, so its centre is a mean and needn't be a level. Weight in a distant band can pull a mark far out, and the centre too.", "Densities of states are of both spins, and are converged to about 5%, except beside narrow peaks and in dips. Those at the Fermi level are averaged over about 0.1 eV, so beside a steep edge they take in its tail.", "The rest of the states lies in shells that aren't named, such as most elements' outer s, or in no orbital, as between the atoms. Most metals' empty p shells aren't projected on, so their neighbours' counts and shares take in part of that weight.", "The remaining notes are on the crystal's structure and ground state.", "A non-collinear magnetic order, of which none was calculated, may be lower.", "r²SCAN can give a metal moments that are too large, or that the real one lacks, and can choose the wrong order.", "r²SCAN's large moments on Mn made several metals' volumes over 5% too large in our tests."], "caution": "The crystal's structure or ground state is in some doubt; see the notes after the results.", "structure": {"cell": {"a": 10.806}, "sites": [["Nb", "8c", 0.25, 0.25, 0.25], ["Mn", "4a", 0, 0, 0], ["Mn", "32f", 0.3858, 0.3858, 0.3858], ["Mn", "48h", 0, 0.1702, 0.1702], ["C", "24e", 0.282, 0, 0]], "relaxed_in": "r²SCAN", "starting_structure": "a calculated one from the Alexandria database"}, "values": {"filled_shells": {"Nb 4d": {"electrons_per_atom": 4.4, "centre_eV": -2.45, "lower_mark_eV": -4.7, "upper_mark_eV": -0.8}, "Mn 3d": {"electrons_per_atom": 5.7, "centre_eV": -2.72, "lower_mark_eV": -5.0, "upper_mark_eV": -0.7}, "C 2p": {"electrons_per_atom": 3.5, "centre_eV": -5.16, "lower_mark_eV": -6.9, "upper_mark_eV": -2.4}}, "states_at_the_fermi_level_per_eV_per_atom": 0.59, "mean_states_per_eV_per_atom_in_ranges_from_the_fermi_level": {"−1.5 to 0 eV": 0.83, "−0.3 to 0 eV": 0.49, "0 to 0.3 eV": 0.6, "0 to 1.5 eV": 0.85}, "shares_at_the_fermi_level_percent": {"Mn 3d": 80, "Nb 4d": 6, "C 2p": 4, "the rest": 10}, "states_at_the_fermi_level_per_eV_per_atom_of_its_element": {"Nb 4d": 0.48, "Mn 3d": 0.65, "C 2p": 0.12}}, "ground_state": {"method": "r²SCAN", "program": "our DFT code", "energy_above_hull_meV_per_atom": 148, "magnetic_order": "ferrimagnetic", "kind_of_order_is_decided_in_this_method": false}, "notes_on_the_results": {"notes": ["Within 1.5 eV of the Fermi level the density of states, per eV and atom and averaged over about 0.1 eV, is highest (1.14) at +1.45 eV. Within 1.5 eV of the Fermi level it is lowest (0.46) at −0.15 eV.", "The remaining notes are on the crystal's structure and ground state.", "The magnetic order is undecided, since the lowest states are too close to rank with confidence.", "In its magnetic order, a distortion strains the crystal by up to 0.9% and shifts atoms by up to 0.08 Å, which is averaged out in the structure that is given."]}, "run_times": {"this_property": ["Our DFT code, r²SCAN single point with density of states (29 atoms, 7×7×7 k-mesh, 12×12×12 k-mesh for the density of states, spin-polarised): 26 min on 16 vCPUs (Intel Xeon)."]}}